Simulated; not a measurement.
{"formula": "Y6MgIn5", "space_group": "Cmmm", "property": "electric field gradients and quadrupole couplings", "method": {"name": "r²SCAN", "program": "dft", "known_error": "In our tests on 74 crystals, 83 quadrupole couplings of various elements lay typically 10% from the measured ones, and within 25% four times in five, though small ones can be far off."}, "notes": ["The gradients are for atoms at rest. Vzz is the tensor's principal value of largest size. A coupling is the size of eQVzz/h, for the isotope's tabulated quadrupole moment Q (Stone, IAEA, INDC(NDS)-0833, 2021). A site's number counts its element's sites in the structure's order.", "Spin–orbit coupling is left out, which can move the gradients at and beside In. In our tests it moved some heavy elements' by next to nothing, and Bi's in Bi₂Se₃ by over half."], "caution": "Some of these results are doubtful; see the notes after them.", "structure": {"cell": {"a": 5.293, "b": 15.945, "c": 7.53}, "sites": [["Y", "4k", 0, 0, 0.2555], ["Y", "8n", 0, 0.331, 0.2484], ["Mg", "2b", 0.5, 0, 0], ["In", "2c", 0.5, 0, 0.5], ["In", "4i", 0, 0.1589, 0], ["In", "4j", 0, 0.1663, 0.5]], "relaxed_in": "r²SCAN", "starting_structure": "a calculated one from the Alexandria database"}, "values": {"sites": {"Y1": {"Vzz_1e21_V_per_m2": 1.02, "asymmetry": 0.26}, "Y2": {"Vzz_1e21_V_per_m2": 0.54, "asymmetry": 0.82}, "Mg": {"Vzz_1e21_V_per_m2": 0.05, "asymmetry": 0.71, "isotope": "25Mg", "quadrupole_coupling_size_MHz": 0.24, "highest_NQR_line_MHz": 0.067}, "In1": {"Vzz_1e21_V_per_m2": -3.64, "asymmetry": 0.91, "Vzz_axis": "along c", "isotope": "115In", "quadrupole_coupling_size_MHz": 68.0, "highest_NQR_line_MHz": 10.5}, "In2": {"Vzz_1e21_V_per_m2": 3.88, "asymmetry": 0.16, "Vzz_axis": "along c", "isotope": "115In", "quadrupole_coupling_size_MHz": 72.5, "highest_NQR_line_MHz": 12.1}, "In3": {"Vzz_1e21_V_per_m2": 1.16, "asymmetry": 1.0, "isotope": "115In", "quadrupole_coupling_size_MHz": 21.7, "highest_NQR_line_MHz": 3.31}}}, "ground_state": {"method": "r²SCAN", "program": "dft", "energy_above_hull_meV_per_atom": 31, "magnetic_order": "none"}, "notes_on_the_results": {"notes": ["By Löwdin's projections, In1's p orbital along the axis of Vzz holds 0.97 electrons, and the two across it 0.78 each on average; In2's p orbital along the axis of Vzz holds 0.78 electrons, and the two across it 0.90 each on average; In3's p orbital along the axis of Vzz holds 0.78 electrons, and the two across it 0.79 each on average. These counts move charge from anions to cations, so they compare only between sites with like neighbours, and to about 0.03 electron. In our tests an imbalance of under 0.2 electron followed the gradient poorly.", "At Y1, Y2 and Mg, a coarser mesh of k-points may change the gradient by up to a quarter, or by 0.04 × 10²¹ V/m² where it is small.", "Where the asymmetry is near 1, Vzz's sign and axis say little."]}, "run_times": {"this_property": ["r²SCAN single point with electric field gradients, 2 runs (12 atoms): 11 s (320 k-points) and 16 s (576 k-points) on 16 vCPUs (AMD EPYC).", "r²SCAN single point (12 atoms, 320 k-points): 15 s on 16 vCPUs (AMD EPYC).", "Together these used 11 vCPU-minutes."]}}